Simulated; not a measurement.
{"formula": "SrZn2Ga2", "space_group": "I4/mmm", "property": "Bader charges", "method": {"name": "r²SCAN, with Bader's analysis of the density", "program": "our DFT code", "known_error": "In our tests on over 100 crystals, our DFT code's and VASP's mean charges of an element differed by 0.01 e in the median, and by about 0.3 e at most, in perchlorates, where our DFT code's match a calculation with all the electrons."}, "notes": ["A Bader charge is not an oxidation state: in a salt it's usually smaller, and in an alloy it also counts how the atoms share the space.", "Our own script averages the atoms' charges, and gives any maximum of the density on a bond between two like atoms of a non-metal or metalloid to those atoms.", "Electrons between the atoms, as in an electride, count as an atom's unless the density has a maximum there."], "structure": {"cell": {"a": 4.335, "c": 10.707}, "sites": [["Sr", "2a", 0, 0, 0], ["Zn", "4d", 0, 0.5, 0.25], ["Ga", "4e", 0, 0, 0.3808]], "relaxed_in": "r²SCAN", "starting_structure": "a calculated one from the Open Quantum Materials Database"}, "values": {"mean_charges_e": {"Sr": 1.36, "Zn": -0.15, "Ga": -0.53}, "mean_basin_volumes_Å3": {"Sr": 19.0, "Zn": 18.5, "Ga": 22.3}}, "ground_state": {"method": "r²SCAN", "program": "our DFT code", "energy_above_hull_meV_per_atom": 0, "magnetic_order": "none"}, "run_times": {"this_property": ["Our DFT code, r²SCAN single point with Bader charges (5 atoms, 864 k-points): 11 s on 4 vCPUs (AMD EPYC)."]}}